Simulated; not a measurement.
{"formula": "Li2HfO3", "space_group": "C2/c", "property": "point defect", "of": {"defect": "Nb on Hf's site"}, "method": {"name": "HSE06 supercell at one k-point, with the atoms held where r²SCAN left them after a search in PBEsol, and corrected for its size", "program": "VASP 6.6.1, with our DFT code for the band gap and the permittivities, and pydefect 0.10.1 for the correction"}, "notes": ["Charges from +1 to −3 were calculated, in a supercell of 96 atoms whose images lie 10.7 Å apart. There, at one mean-value k-point, away from Γ, VASP relaxed 22 defect structures with PBEsol, and then, with r²SCAN, the best at each charge that the defect held. A relaxation stops, often at its first step in the second functional, once it is predicted to gain under 4 meV more in the first or 8 meV in the second, and that gain is counted. One that runs out of steps may have up to 50 meV left. The size correction (after Kumagai and Oba) uses a static permittivity of 19 to 47 by axis.", "Where Nb has a partly filled d or f shell, its levels are less sure, since its structures and spins come from semilocal functionals, and a hybrid too can misplace such a shell.", "Each charge's spin was chosen at a k-point that splits degenerate levels, and in PBEsol unless another came close there, so a higher one may be the true one. Only the nearest neighbours are listed, so longer bonds may be left out.", "The remaining notes are on the crystal's structure and ground state.", "The gap in r²SCAN is typically 20 to 30% too narrow, by our tests."], "caution": "Some of these results are doubtful; see the notes after them.", "values": {"host_band_gap_eV": 6.02, "stable_charges": [1, 0, -1, -2], "transition_levels": [{"charges": "+1/0", "above_valence_band_eV": 4.11, "below_conduction_band_eV": 1.91}, {"charges": "0/-1", "above_valence_band_eV": 4.72, "below_conduction_band_eV": 1.3}, {"charges": "-1/-2", "above_valence_band_eV": 5.36, "below_conduction_band_eV": 0.65}]}, "structure": {"cell": {"a": 5.363, "b": 8.967, "c": 5.359, "beta": 112.29}, "sites": [["Li", "4e", 0, 0.2407, 0.25], ["Li", "4e", 0, 0.9249, 0.25], ["Hf", "4e", 0, 0.5913, 0.25], ["O", "4c", 0.25, 0.25, 0], ["O", "8f", 0.2298, 0.4243, 0.5135]], "relaxed_in": "r²SCAN", "starting_structure": "a calculated one from the Materials Cloud three-dimensional crystals database, as copied in the data set Massive Atomic Diversity"}, "ground_state": {"method": "r²SCAN", "program": "our DFT code", "energy_above_hull_meV_per_atom": 0, "magnetic_order": "none"}, "notes_on_the_results": {"notes": ["VASP then ran HSE06 on five of the defect's structures and on the perfect cell, with the atoms held. Those are the states that were stable in r²SCAN or might become so, with any other spin that lay lowest in PBEsol but that neither of the two could hold, and the hybrid hasn't tested any other charge. The valence-band top is the perfect cell's highest level, moved by r²SCAN's step from its k-point to the true top, and the gap of 6.0 eV is HSE06's by our DFT code. These values leave out spin–orbit coupling, which narrows the ground state's gap by 0.02 eV.", "As the Fermi level rises through the gap, the defect's charge goes from +1 to 0, then −1, then −2. (+1/0) lies 4.11 eV above the valence-band top and 1.91 eV below the conduction-band bottom. (0/−1) lies 4.72 eV above the valence-band top and 1.30 eV below the conduction-band bottom. (−1/−2) lies 5.36 eV above the valence-band top and 0.65 eV below the conduction-band bottom.", "Counting from the valence-band top, the study from r²SCAN's energies, in the same gap, has (+1/0) at 4.29 eV; (0/−1) at 4.73 eV; (−1/−2) at 5.31 eV.", "At a charge of +1, it has 6 O at 2.01 to 2.05 Å, where Hf had 6 O at 2.06 to 2.11 Å. At a charge of 0, with one unpaired electron and 87% of the atoms' spin on one Nb, it has 6 O at 2.02 to 2.14 Å, where Hf had 6 O at 2.06 to 2.11 Å. At a charge of −1, with two unpaired electrons and 87% of the atoms' spin on one Nb, it has 6 O at 2.12 to 2.23 Å, where Hf had 6 O at 2.06 to 2.11 Å. At a charge of −2, with three unpaired electrons and 84% of the atoms' spin on one Nb, it has 6 O at 2.19 to 2.24 Å, where Hf had 6 O at 2.06 to 2.11 Å.", "HSE06 often makes so wide a gap too narrow, by a few tenths of an eV or, in the widest, by over 2 eV, so levels may lie further from one edge or both than is given, and one just inside the true gap may be missed."], "on_the_method": {"known_error": "Twenty donors' levels were 0.13 eV from measured ones on average, but the eight deeper than 0.1 eV were 0.3 off and the worst 1.2."}}, "run_times": {"this_property": ["Our DFT code, r²SCAN single point (12 atoms, 84 k-points): 6 s on 4 vCPUs (Intel Xeon 6975P-C).", "Our DFT code, HSE06 single point with band energies (12 atoms, 60 k-points, bands at 3 k-points): 42 s on 16 vCPUs (Intel Xeon).", "Our DFT code, r²SCAN single point with band energies (12 atoms, 180 k-points, bands at 4 k-points): 26 s on 4 vCPUs (Intel Xeon 6975P-C).", "Our DFT code, r²SCAN DFPT Γ-point phonons, permittivity and Born charges with their ground state (12 atoms, 84 k-points, further k-points of its own for the field's response): 33 s on 4 vCPUs (AMD EPYC 9R45).", "pydefect, finite-size charge corrections, 28 runs: 1 to 5 s each on 4 vCPUs, summing to 68 s.", "Its runs, timed or not, include those on the perfect crystal, and the semilocal search for the defect's structures."]}}